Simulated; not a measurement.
{"formula": "Li2PbNpSe4", "space_group": "P2/m", "property": "relaxed structure and formation energy", "method": {"name": "r²SCAN", "program": "dft", "known_error": "On compounds of Pa to Cm in our tests, with or without rVV10, it missed over 50 measured formation enthalpies by 0.07 to 0.08 eV per atom and 147 volumes by 2.2% on average."}, "notes": ["A learned potential took the relaxation's first steps, and DFT finished it. No distortion of lower symmetry was looked for, except any that an order of spins or orbitals brings, so the crystal may be unstable against one.", "The values with spin–orbit coupling rest on a further run, with no atom moved and the spins started along c. All the others leave it out. With Pa to Cm we haven't tested the coupling's effect on the formation energy against measurement, and it can differ much between functionals and between programs.", "The hull is built from a list of measured and predicted phases of these elements, in the same method. Most of those were relaxed by a learned potential and then loosely by DFT, which in a few left the potential's cell as it was.", "In our tests the cohesive energies of Th to Cm missed by up to 1 eV per atom.", "Without spin–orbit coupling, which lowers free atoms of Tl, Pb, Bi and Po, the cohesive energy is too high.", "A label such as Li1 counts that element's sites, in the structure's order.", "The formation energy is relative to bcc Li, fcc Pb, α-Np and trigonal Se.", "Our list of phases has no other structure of this formula, so none was compared.", "A partly filled 5f shell has several states in r²SCAN, and a calculation can end in one that is up to 0.1 eV per atom above the lowest, with another gap and another ranking of the magnetic orders.", "The moments on neptunium are the spins alone, without the orbital moment, which opposes the spin and is usually as large or larger. The real moments on neptunium, and their order, may be quite different, or they may vanish.", "Neptunium has no stable isotope, so this crystal is radioactive.", "r²SCAN can choose the wrong magnetic order, or give one to a crystal that really has none."], "structure": {"cell": {"a": 6.91, "b": 4.151, "c": 7.377, "beta": 110.55}, "sites": [["Li", "1a", 0, 0, 0], ["Li", "1f", 0, 0.5, 0.5], ["Pb", "1e", 0.5, 0.5, 0], ["Np", "1g", 0.5, 0, 0.5], ["Se", "2m", 0.2443, 0, 0.7198], ["Se", "2n", 0.2452, 0.5, 0.2609]], "relaxed_in": "r²SCAN", "before_relaxation": {"source": "a calculated one from the Alexandria database", "space_group": "P2/m", "cell": {"a": 6.9, "b": 4.142, "c": 7.375, "beta": 110.77}, "sites": [["Li", "1a", 0, 0, 0], ["Li", "1f", 0, 0.5, 0.5], ["Pb", "1e", 0.5, 0.5, 0], ["Np", "1g", 0.5, 0, 0.5], ["Se", "2m", 0.2409, 0, 0.7179], ["Se", "2n", 0.2443, 0.5, 0.2613]]}}, "values": {"formation_energy_eV_per_atom": -1.313, "energy_above_hull_meV_per_atom": 26, "cohesive_energy_eV_per_atom": 3.87, "band_gap_eV": 0.52, "gap_is_direct": false, "least_direct_gap_eV": 0.66, "density_g_per_cm3": 6.49, "volume_Å3_per_atom": 24.77, "magnetic_order": "antiferromagnetic", "kind_of_order_is_decided_in_this_method": true, "net_moment_μB_per_formula_unit": 0.0, "formation_energy_with_spin_orbit_eV_per_atom": -1.279, "band_gap_with_spin_orbit_eV": 0.47, "dimensions_of_bonding": 3, "is_polar": false, "nearest_neighbours_Å": {"Np–Se": 2.79, "Li–Se": 2.8, "Pb–Se": 3.02}, "neighbours": {"Li1": "6 Se (4 at 2.93 and 2 at 3.09 Å) [LiSe₆ octahedron, angles 83 to 97°]", "Li2": "6 Se (4 at 2.80 and 2 at 2.84 Å) [LiSe₆ octahedron, angles 85 to 95°]", "Pb": "6 Se (4 at 3.02 and 2 at 3.03 Å) [PbSe₆ octahedron, angles 84 to 96°]", "Np": "6 Se (2 at 2.79 and 4 at 2.89 Å) [NpSe₆ octahedron]", "Se1": "1 Np at 2.79 Å, 3 Li (2 at 2.80 and 1 at 3.09 Å) and 2 Pb at 3.02 Å", "Se2": "3 Li (1 at 2.84 and 2 at 2.93 Å), 2 Np at 2.89 Å and 1 Pb at 3.03 Å"}, "lowest_mixture_of_other_formulas": [{"formula": "Li2Se", "space_group": "Fm-3m", "share_of_atoms": 0.375, "formation_energy_eV_per_atom": -1.429, "structure_is_from": "the Materials Project"}, {"formula": "NpSe2", "space_group": "Pbcm", "share_of_atoms": 0.375, "formation_energy_eV_per_atom": -1.69, "structure_is_by_analogy": true}, {"formula": "PbSe", "space_group": "Fm-3m", "share_of_atoms": 0.25, "formation_energy_eV_per_atom": -0.676, "structure_is_from": "the Materials Project"}], "energy_above_that_mixture_meV_per_atom": 26}, "notes_on_the_results": {"notes": ["Through its 6 Se, Li1 shares edges with 6 Li, 4 Pb and 2 Np, and corners with 6 Np. Through its 6 Se, Li2 shares edges with 6 Li, 2 Pb and 4 Np, and corners with 6 Pb. Through its 6 Se, Pb shares edges with 6 Li, 2 Pb and 4 Np, and corners with 6 Li. Through its 6 Se, Np shares edges with 6 Li, 4 Pb and 2 Np, and corners with 6 Li.", "Its gap is called direct or indirect in the zone of the magnetic cell, which is twice as large as the crystal's primitive cell and folds its bands. r²SCAN puts the filled 5f levels of neptunium too high and the empty ones too low, so the real gap may be much wider than r²SCAN's.", "Spin–orbit coupling changes the gap by at most a third, and on average narrows the direct gaps by under a third of the least one, so the bands are taken not to be inverted by it."]}, "run_times": {"relaxation_and_ground_state": ["The learned potential PET-OMat, first guess at the structure, which DFT may not use (8 atoms): 6 s on 4 vCPUs (AMD EPYC).", "r²SCAN single point, 5 runs (8 atoms, spin-polarised): from 83 s (120 k-points, light settings) to 4.4 min (112 k-points, light settings) on 4 vCPUs (Intel Xeon), summing to 13 min.", "r²SCAN single point, 10 runs (spin-polarised): from 21 s (16 atoms, 48 k-points, light settings) to 15 min (32 atoms, 60 k-points) on 16 vCPUs, summing to 23 min.", "r²SCAN relaxation, 6 runs (spin-polarised): from 59 s (8 atoms, 200 k-points, 2 steps) to 8.2 min (32 atoms, 60 k-points, 2 steps) on 16 vCPUs (Intel Xeon), summing to 20 min.", "r²SCAN relaxation, 2 runs (32 atoms, spin-polarised): 10 min (30 k-points, 6 steps) and 32 min (60 k-points, 2 steps) on 32 vCPUs (Intel Xeon).", "r²SCAN single point with band energies, 4 runs (16 atoms, spin-polarised): from 95 s (30 k-points, bands at 14 k-points) to 4.0 min (100 k-points, bands at 59 k-points) on 16 vCPUs (Intel Xeon), summing to 13 min.", "r²SCAN+SOC single point with band energies, 2 runs (16 atoms, 30 k-points): 11 min (bands at 14 k-points) and 44 min (with a search for the band edges over many further k-points) on 16 vCPUs (Intel Xeon).", "Together these used 53 vCPU-hours."]}}